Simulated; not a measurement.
{"series": "Core levels after adsorption of AlMe2(OiPr) on monoclinic ZrO₂(-111)", "what_changes": "how the surface is ended", "about": "These values are gathered from the members' own records, and the series may have further members that aren't given here. A pair of members is compared in the methods that have both. The methods disagree on it if two put it in opposite orders, each by more than any stated margin, and it's otherwise too close to tell if one is within that margin. Signs are counted likewise. A percentage is null where the mean size is within the margin. Agreement between methods doesn't show that they're right.", "quantities": [{"quantity": "Al 2p3/2 binding energy from the clean face's vacuum level, in eV", "methods_and_checks": ["Plane-wave PAW DFT in VASP 6.6.1, as the difference of total energies with and without a core hole, corrected on a surface for the hole's periodic images. Each functional takes the same structure, which r²SCAN+rVV10 in our DFT code relaxed, mostly from a learned potential's proposal. Each element's binding energies are tied to one measured line, so the functionals' agreement on their size shows little, and it's their changes between members that test them. The runs have a frozen core, and on our test molecules r²SCAN's 2p shifts of Al, Si, P and S were on average 6 to 7% larger than all-electron PySCF's, by up to 0.6 eV, and some metals' were off by as large a share or more. A small shift whose initial- and final-state parts nearly cancel can be off by a larger one. A member with unlike atoms of an element gives the sort that its note names. Unless the quantity names an element, that atom can be of another element from one member to the next, as the one that binds comes first. Outside metals each face has its own zero, its vacuum level, so a change of binding energy between faces includes that of their potentials, and spectra wouldn't show it as it stands. Members can differ in their site and coverage, and their own records have the known errors."], "members": [{"member": "bare monoclinic ZrO₂(-111)", "note": "2p3/2 of Al in AlMe2(OiPr), bonded to O and 2 C, and to O of the surface; its sort is unchecked against measurements", "r²SCAN": 78.3, "HSE06": 78.26, "PBEsol": 78.2}, {"member": "hydroxylated monoclinic ZrO₂(-111), with 4.5 bridging OH per nm²", "note": "2p3/2 of Al in AlMe2(OiPr), bonded to O and 2 C, and to O of the surface; its sort is unchecked against measurements", "r²SCAN": 77.85, "HSE06": 77.8, "PBEsol": 77.72}], "agreement": {"margin": 0.1, "all methods": {"on_each_member's_sign": {"agree": 2, "disagree": 0}, "on_each_pair's_order": {"agree": 1, "disagree": 0}}, "HSE06 against r²SCAN": {"on_each_member's_sign": {"agree": 2, "disagree": 0}, "on_each_pair's_order": {"agree": 1, "disagree": 0}, "mean_difference": -0.045, "mean_absolute_difference_as_percent_of_the_mean_size": 0.1, "mean_absolute_difference_in_changes_between_members_as_percent_of_their_mean_size": 2.2}, "PBEsol against r²SCAN": {"on_each_member's_sign": {"agree": 2, "disagree": 0}, "on_each_pair's_order": {"agree": 1, "disagree": 0}, "mean_difference": -0.115, "mean_absolute_difference_as_percent_of_the_mean_size": 0.1, "mean_absolute_difference_in_changes_between_members_as_percent_of_their_mean_size": 6.7}}}, {"quantity": "shift from free AlMe2(OiPr)'s Al bonded to O and 2 C, in eV", "methods_and_checks": ["Plane-wave PAW DFT in VASP 6.6.1, as the difference of total energies with and without a core hole, corrected on a surface for the hole's periodic images. Each functional takes the same structure, which r²SCAN+rVV10 in our DFT code relaxed, mostly from a learned potential's proposal. Each element's binding energies are tied to one measured line, so the functionals' agreement on their size shows little, and it's their changes between members that test them. The runs have a frozen core, and on our test molecules r²SCAN's 2p shifts of Al, Si, P and S were on average 6 to 7% larger than all-electron PySCF's, by up to 0.6 eV, and some metals' were off by as large a share or more. A small shift whose initial- and final-state parts nearly cancel can be off by a larger one. A member with unlike atoms of an element gives the sort that its note names. Unless the quantity names an element, that atom can be of another element from one member to the next, as the one that binds comes first. Outside metals each face has its own zero, its vacuum level, so a change of binding energy between faces includes that of their potentials, and spectra wouldn't show it as it stands. Members can differ in their site and coverage, and their own records have the known errors."], "members": [{"member": "bare monoclinic ZrO₂(-111)", "note": "2p3/2 of Al in AlMe2(OiPr), bonded to O and 2 C, and to O of the surface; counted from free AlMe2(OiPr)'s Al bonded to O and 2 C; its sort is unchecked against measurements", "r²SCAN": -1.13, "HSE06": -1.17, "PBEsol": -1.18}, {"member": "hydroxylated monoclinic ZrO₂(-111), with 4.5 bridging OH per nm²", "note": "2p3/2 of Al in AlMe2(OiPr), bonded to O and 2 C, and to O of the surface; counted from free AlMe2(OiPr)'s Al bonded to O and 2 C; its sort is unchecked against measurements", "r²SCAN": -1.59, "HSE06": -1.63, "PBEsol": -1.65}], "agreement": {"margin": 0.1, "all methods": {"on_each_member's_sign": {"agree": 2, "disagree": 0}, "on_each_pair's_order": {"agree": 1, "disagree": 0}}, "HSE06 against r²SCAN": {"on_each_member's_sign": {"agree": 2, "disagree": 0}, "on_each_pair's_order": {"agree": 1, "disagree": 0}, "mean_difference": -0.04, "mean_absolute_difference_as_percent_of_the_mean_size": 2.9, "mean_absolute_difference_in_changes_between_members_as_percent_of_their_mean_size": 0.0}, "PBEsol against r²SCAN": {"on_each_member's_sign": {"agree": 2, "disagree": 0}, "on_each_pair's_order": {"agree": 1, "disagree": 0}, "mean_difference": -0.055, "mean_absolute_difference_as_percent_of_the_mean_size": 4.0, "mean_absolute_difference_in_changes_between_members_as_percent_of_their_mean_size": 2.2}}}, {"quantity": "O 1s binding energy from the clean face's vacuum level, in eV", "methods_and_checks": ["Plane-wave PAW DFT in VASP 6.6.1, as the difference of total energies with and without a core hole, corrected on a surface for the hole's periodic images. Each functional takes the same structure, which r²SCAN+rVV10 in our DFT code relaxed, mostly from a learned potential's proposal. Each element's binding energies are tied to one measured line, so the functionals' agreement on their size shows little, and it's their changes between members that test them. The runs have a frozen core, and on our test molecules r²SCAN's 2p shifts of Al, Si, P and S were on average 6 to 7% larger than all-electron PySCF's, by up to 0.6 eV, and some metals' were off by as large a share or more. A small shift whose initial- and final-state parts nearly cancel can be off by a larger one. A member with unlike atoms of an element gives the sort that its note names. Unless the quantity names an element, that atom can be of another element from one member to the next, as the one that binds comes first. Outside metals each face has its own zero, its vacuum level, so a change of binding energy between faces includes that of their potentials, and spectra wouldn't show it as it stands. Members can differ in their site and coverage, and their own records have the known errors."], "members": [{"member": "bare monoclinic ZrO₂(-111)", "note": "1s of O in AlMe2(OiPr), bonded to C and Al, and to Zr of the surface; its sort is unchecked against measurements", "r²SCAN": 536.87, "HSE06": 536.86, "PBEsol": 536.96}, {"member": "hydroxylated monoclinic ZrO₂(-111), with 4.5 bridging OH per nm²", "note": "1s of O in AlMe2(OiPr), bonded to C and Al, and to Zr of the surface; its sort is unchecked against measurements", "r²SCAN": 536.17, "HSE06": 536.16, "PBEsol": 536.27}], "agreement": {"margin": 0.1, "all methods": {"on_each_member's_sign": {"agree": 2, "disagree": 0}, "on_each_pair's_order": {"agree": 1, "disagree": 0}}, "HSE06 against r²SCAN": {"on_each_member's_sign": {"agree": 2, "disagree": 0}, "on_each_pair's_order": {"agree": 1, "disagree": 0}, "mean_difference": -0.01, "mean_absolute_difference_as_percent_of_the_mean_size": 0.0, "mean_absolute_difference_in_changes_between_members_as_percent_of_their_mean_size": 0.0}, "PBEsol against r²SCAN": {"on_each_member's_sign": {"agree": 2, "disagree": 0}, "on_each_pair's_order": {"agree": 1, "disagree": 0}, "mean_difference": 0.095, "mean_absolute_difference_as_percent_of_the_mean_size": 0.0, "mean_absolute_difference_in_changes_between_members_as_percent_of_their_mean_size": 1.4}}}, {"quantity": "shift from free AlMe2(OiPr)'s O bonded to C and Al, in eV", "methods_and_checks": ["Plane-wave PAW DFT in VASP 6.6.1, as the difference of total energies with and without a core hole, corrected on a surface for the hole's periodic images. Each functional takes the same structure, which r²SCAN+rVV10 in our DFT code relaxed, mostly from a learned potential's proposal. Each element's binding energies are tied to one measured line, so the functionals' agreement on their size shows little, and it's their changes between members that test them. The runs have a frozen core, and on our test molecules r²SCAN's 2p shifts of Al, Si, P and S were on average 6 to 7% larger than all-electron PySCF's, by up to 0.6 eV, and some metals' were off by as large a share or more. A small shift whose initial- and final-state parts nearly cancel can be off by a larger one. A member with unlike atoms of an element gives the sort that its note names. Unless the quantity names an element, that atom can be of another element from one member to the next, as the one that binds comes first. Outside metals each face has its own zero, its vacuum level, so a change of binding energy between faces includes that of their potentials, and spectra wouldn't show it as it stands. Members can differ in their site and coverage, and their own records have the known errors."], "members": [{"member": "bare monoclinic ZrO₂(-111)", "note": "1s of O in AlMe2(OiPr), bonded to C and Al, and to Zr of the surface; counted from free AlMe2(OiPr)'s O bonded to C and Al; its sort is unchecked against measurements", "r²SCAN": 0.07, "HSE06": 0.11, "PBEsol": 0.04}, {"member": "hydroxylated monoclinic ZrO₂(-111), with 4.5 bridging OH per nm²", "note": "1s of O in AlMe2(OiPr), bonded to C and Al, and to Zr of the surface; counted from free AlMe2(OiPr)'s O bonded to C and Al; its sort is unchecked against measurements", "r²SCAN": -0.63, "HSE06": -0.59, "PBEsol": -0.65}], "agreement": {"margin": 0.1, "all methods": {"on_each_member's_sign": {"agree": 1, "disagree": 0, "too_close_to_tell": 1}, "on_each_pair's_order": {"agree": 1, "disagree": 0}}, "HSE06 against r²SCAN": {"on_each_member's_sign": {"agree": 1, "disagree": 0, "too_close_to_tell": 1}, "on_each_pair's_order": {"agree": 1, "disagree": 0}, "mean_difference": 0.04, "mean_absolute_difference_as_percent_of_the_mean_size": 11.4, "mean_absolute_difference_in_changes_between_members_as_percent_of_their_mean_size": 0.0}, "PBEsol against r²SCAN": {"on_each_member's_sign": {"agree": 1, "disagree": 0, "too_close_to_tell": 1}, "on_each_pair's_order": {"agree": 1, "disagree": 0}, "mean_difference": -0.025, "mean_absolute_difference_as_percent_of_the_mean_size": 7.1, "mean_absolute_difference_in_changes_between_members_as_percent_of_their_mean_size": 1.4}}}, {"quantity": "C 1s binding energy from the clean face's vacuum level, in eV", "methods_and_checks": ["Plane-wave PAW DFT in VASP 6.6.1, as the difference of total energies with and without a core hole, corrected on a surface for the hole's periodic images. Each functional takes the same structure, which r²SCAN+rVV10 in our DFT code relaxed, mostly from a learned potential's proposal. Each element's binding energies are tied to one measured line, so the functionals' agreement on their size shows little, and it's their changes between members that test them. The runs have a frozen core, and on our test molecules r²SCAN's 2p shifts of Al, Si, P and S were on average 6 to 7% larger than all-electron PySCF's, by up to 0.6 eV, and some metals' were off by as large a share or more. A small shift whose initial- and final-state parts nearly cancel can be off by a larger one. A member with unlike atoms of an element gives the sort that its note names. Unless the quantity names an element, that atom can be of another element from one member to the next, as the one that binds comes first. Outside metals each face has its own zero, its vacuum level, so a change of binding energy between faces includes that of their potentials, and spectra wouldn't show it as it stands. Members can differ in their site and coverage, and their own records have the known errors."], "members": [{"member": "bare monoclinic ZrO₂(-111)", "note": "1s of C in AlMe2(OiPr), bonded to H, O and 2 C; its sort is unchecked against measurements", "r²SCAN": 291.57, "HSE06": 291.64, "PBEsol": 291.56}, {"member": "hydroxylated monoclinic ZrO₂(-111), with 4.5 bridging OH per nm²", "note": "1s of C in AlMe2(OiPr), bonded to 3 H and Al; the mean of 1 at 287.91 and 1 at 288.06 in r²SCAN; its sort is unchecked against measurements", "r²SCAN": 287.99, "HSE06": 288.03, "PBEsol": 288.07}]}, {"quantity": "shift from free AlMe2(OiPr)'s C bonded to H, O and 2 C, in eV", "methods_and_checks": ["Plane-wave PAW DFT in VASP 6.6.1, as the difference of total energies with and without a core hole, corrected on a surface for the hole's periodic images. Each functional takes the same structure, which r²SCAN+rVV10 in our DFT code relaxed, mostly from a learned potential's proposal. Each element's binding energies are tied to one measured line, so the functionals' agreement on their size shows little, and it's their changes between members that test them. The runs have a frozen core, and on our test molecules r²SCAN's 2p shifts of Al, Si, P and S were on average 6 to 7% larger than all-electron PySCF's, by up to 0.6 eV, and some metals' were off by as large a share or more. A small shift whose initial- and final-state parts nearly cancel can be off by a larger one. A member with unlike atoms of an element gives the sort that its note names. Unless the quantity names an element, that atom can be of another element from one member to the next, as the one that binds comes first. Outside metals each face has its own zero, its vacuum level, so a change of binding energy between faces includes that of their potentials, and spectra wouldn't show it as it stands. Members can differ in their site and coverage, and their own records have the known errors."], "members": [{"member": "bare monoclinic ZrO₂(-111)", "note": "1s of C in AlMe2(OiPr), bonded to H, O and 2 C; counted from free AlMe2(OiPr)'s C bonded to H, O and 2 C; its sort is unchecked against measurements", "r²SCAN": -0.33, "HSE06": -0.3, "PBEsol": -0.38}, {"member": "hydroxylated monoclinic ZrO₂(-111), with 4.5 bridging OH per nm²", "note": "1s of C in AlMe2(OiPr), bonded to H, O and 2 C; counted from free AlMe2(OiPr)'s C bonded to H, O and 2 C; its sort is unchecked against measurements", "r²SCAN": -0.92, "HSE06": -0.9, "PBEsol": -0.96}], "agreement": {"margin": 0.1, "all methods": {"on_each_member's_sign": {"agree": 2, "disagree": 0}, "on_each_pair's_order": {"agree": 1, "disagree": 0}}, "HSE06 against r²SCAN": {"on_each_member's_sign": {"agree": 2, "disagree": 0}, "on_each_pair's_order": {"agree": 1, "disagree": 0}, "mean_difference": 0.025, "mean_absolute_difference_as_percent_of_the_mean_size": 4.0, "mean_absolute_difference_in_changes_between_members_as_percent_of_their_mean_size": 1.7}, "PBEsol against r²SCAN": {"on_each_member's_sign": {"agree": 2, "disagree": 0}, "on_each_pair's_order": {"agree": 1, "disagree": 0}, "mean_difference": -0.045, "mean_absolute_difference_as_percent_of_the_mean_size": 7.2, "mean_absolute_difference_in_changes_between_members_as_percent_of_their_mean_size": 1.7}}}, {"quantity": "shift from free AlMe2(OiPr)'s C bonded to 3 H and Al, in eV", "methods_and_checks": ["Plane-wave PAW DFT in VASP 6.6.1, as the difference of total energies with and without a core hole, corrected on a surface for the hole's periodic images. Each functional takes the same structure, which r²SCAN+rVV10 in our DFT code relaxed, mostly from a learned potential's proposal. Each element's binding energies are tied to one measured line, so the functionals' agreement on their size shows little, and it's their changes between members that test them. The runs have a frozen core, and on our test molecules r²SCAN's 2p shifts of Al, Si, P and S were on average 6 to 7% larger than all-electron PySCF's, by up to 0.6 eV, and some metals' were off by as large a share or more. A small shift whose initial- and final-state parts nearly cancel can be off by a larger one. A member with unlike atoms of an element gives the sort that its note names. Unless the quantity names an element, that atom can be of another element from one member to the next, as the one that binds comes first. Outside metals each face has its own zero, its vacuum level, so a change of binding energy between faces includes that of their potentials, and spectra wouldn't show it as it stands. Members can differ in their site and coverage, and their own records have the known errors."], "members": [{"member": "bare monoclinic ZrO₂(-111)", "note": "1s of C in AlMe2(OiPr), bonded to 3 H and Al; counted from free AlMe2(OiPr)'s C bonded to 3 H and Al; its sort is unchecked against measurements", "r²SCAN": -1.01, "HSE06": -1.0, "PBEsol": -1.04}, {"member": "hydroxylated monoclinic ZrO₂(-111), with 4.5 bridging OH per nm²", "note": "1s of C in AlMe2(OiPr), bonded to 3 H and Al; the mean of 1 at -1.71 and 1 at -1.48 in r²SCAN; counted from free AlMe2(OiPr)'s C bonded to 3 H and Al (the one at 289.62 eV in r²SCAN, 1.95 Å from its heavy neighbour) and free AlMe2(OiPr)'s C bonded to 3 H and Al; its sort is unchecked against measurements", "r²SCAN": -1.59, "HSE06": -1.59, "PBEsol": -1.61}], "agreement": {"margin": 0.1, "all methods": {"on_each_member's_sign": {"agree": 2, "disagree": 0}, "on_each_pair's_order": {"agree": 1, "disagree": 0}}, "HSE06 against r²SCAN": {"on_each_member's_sign": {"agree": 2, "disagree": 0}, "on_each_pair's_order": {"agree": 1, "disagree": 0}, "mean_difference": 0.005, "mean_absolute_difference_as_percent_of_the_mean_size": 0.4, "mean_absolute_difference_in_changes_between_members_as_percent_of_their_mean_size": 1.7}, "PBEsol against r²SCAN": {"on_each_member's_sign": {"agree": 2, "disagree": 0}, "on_each_pair's_order": {"agree": 1, "disagree": 0}, "mean_difference": -0.025, "mean_absolute_difference_as_percent_of_the_mean_size": 1.9, "mean_absolute_difference_in_changes_between_members_as_percent_of_their_mean_size": 1.7}}}, {"quantity": "shift from free AlMe2(OiPr)'s C bonded to 3 H and C, in eV", "methods_and_checks": ["Plane-wave PAW DFT in VASP 6.6.1, as the difference of total energies with and without a core hole, corrected on a surface for the hole's periodic images. Each functional takes the same structure, which r²SCAN+rVV10 in our DFT code relaxed, mostly from a learned potential's proposal. Each element's binding energies are tied to one measured line, so the functionals' agreement on their size shows little, and it's their changes between members that test them. The runs have a frozen core, and on our test molecules r²SCAN's 2p shifts of Al, Si, P and S were on average 6 to 7% larger than all-electron PySCF's, by up to 0.6 eV, and some metals' were off by as large a share or more. A small shift whose initial- and final-state parts nearly cancel can be off by a larger one. A member with unlike atoms of an element gives the sort that its note names. Unless the quantity names an element, that atom can be of another element from one member to the next, as the one that binds comes first. Outside metals each face has its own zero, its vacuum level, so a change of binding energy between faces includes that of their potentials, and spectra wouldn't show it as it stands. Members can differ in their site and coverage, and their own records have the known errors."], "members": [{"member": "bare monoclinic ZrO₂(-111)", "note": "1s of C in AlMe2(OiPr), bonded to 3 H and C; counted from free AlMe2(OiPr)'s C bonded to 3 H and C; its sort is unchecked against measurements", "r²SCAN": -0.54, "HSE06": -0.53, "PBEsol": -0.58}, {"member": "hydroxylated monoclinic ZrO₂(-111), with 4.5 bridging OH per nm²", "note": "1s of C in AlMe2(OiPr), bonded to 3 H and C; counted from free AlMe2(OiPr)'s C bonded to 3 H and C; its sort is unchecked against measurements", "r²SCAN": -1.01, "HSE06": -1.0, "PBEsol": -1.05}], "agreement": {"margin": 0.1, "all methods": {"on_each_member's_sign": {"agree": 2, "disagree": 0}, "on_each_pair's_order": {"agree": 1, "disagree": 0}}, "HSE06 against r²SCAN": {"on_each_member's_sign": {"agree": 2, "disagree": 0}, "on_each_pair's_order": {"agree": 1, "disagree": 0}, "mean_difference": 0.01, "mean_absolute_difference_as_percent_of_the_mean_size": 1.3, "mean_absolute_difference_in_changes_between_members_as_percent_of_their_mean_size": 0.0}, "PBEsol against r²SCAN": {"on_each_member's_sign": {"agree": 2, "disagree": 0}, "on_each_pair's_order": {"agree": 1, "disagree": 0}, "mean_difference": -0.04, "mean_absolute_difference_as_percent_of_the_mean_size": 5.2, "mean_absolute_difference_in_changes_between_members_as_percent_of_their_mean_size": 0.0}}}, {"quantity": "shift from the substrate's own line, of a surface atom that the species has changed, in eV", "methods_and_checks": ["Plane-wave PAW DFT in VASP 6.6.1, as the difference of total energies with and without a core hole, corrected on a surface for the hole's periodic images. Each functional takes the same structure, which r²SCAN+rVV10 in our DFT code relaxed, mostly from a learned potential's proposal. Each element's binding energies are tied to one measured line, so the functionals' agreement on their size shows little, and it's their changes between members that test them. The runs have a frozen core, and on our test molecules r²SCAN's 2p shifts of Al, Si, P and S were on average 6 to 7% larger than all-electron PySCF's, by up to 0.6 eV, and some metals' were off by as large a share or more. A small shift whose initial- and final-state parts nearly cancel can be off by a larger one. A member with unlike atoms of an element gives the sort that its note names. Unless the quantity names an element, that atom can be of another element from one member to the next, as the one that binds comes first. Outside metals each face has its own zero, its vacuum level, so a change of binding energy between faces includes that of their potentials, and spectra wouldn't show it as it stands. Members can differ in their site and coverage, and their own records have the known errors."], "members": [{"member": "bare monoclinic ZrO₂(-111)", "note": "3d5/2 of surface Zr bonded to 6 O, and to O of the species; its sort is unchecked against measurements", "r²SCAN": 0.06, "HSE06": 0.08, "PBEsol": 0.02}, {"member": "hydroxylated monoclinic ZrO₂(-111), with 4.5 bridging OH per nm²", "note": "3d5/2 of surface Zr bonded to 6 O, and to O of the species; its sort is unchecked against measurements", "r²SCAN": 0.2, "HSE06": 0.23, "PBEsol": 0.17}], "agreement": {"margin": 0.1, "all methods": {"on_each_member's_sign": {"agree": 1, "disagree": 0, "too_close_to_tell": 1}, "on_each_pair's_order": {"agree": 1, "disagree": 0}}, "HSE06 against r²SCAN": {"on_each_member's_sign": {"agree": 1, "disagree": 0, "too_close_to_tell": 1}, "on_each_pair's_order": {"agree": 1, "disagree": 0}, "mean_difference": 0.025, "mean_absolute_difference_as_percent_of_the_mean_size": 19.2, "mean_absolute_difference_in_changes_between_members_as_percent_of_their_mean_size": 7.1}, "PBEsol against r²SCAN": {"on_each_member's_sign": {"agree": 1, "disagree": 0, "too_close_to_tell": 1}, "on_each_pair's_order": {"agree": 1, "disagree": 0}, "mean_difference": -0.035, "mean_absolute_difference_as_percent_of_the_mean_size": 26.9, "mean_absolute_difference_in_changes_between_members_as_percent_of_their_mean_size": 7.1}}}]}